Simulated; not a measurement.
{"material": "CuAu(101) on Pd₂Si(0001) (Fe₂P structure)", "family": "metal films on silicides and a germanide", "design": {"metal": "CuAu(101)", "substrate": "Pd2Si(0001)"}, "interface": "CuAu(101) on Pd₂Si(0001) (Fe₂P structure)", "metal_structure": "L1₀", "model": "A clean film on a clean face, at 0 K. It is strained to a common cell with at least six of its atoms to a layer, and never to a smaller one or a multiple of that, even where the two lattices match, so it usually meets the face at many different sites. The work of adhesion is the work to part them, or twice the metal's surface energy if that is less. The contact angle follows from it by the Young–Dupré equation.", "method": "r²SCAN+rVV10 with PAW at 450 eV, in the DFT code. The learned potential PET-MAD searched for the face's reconstruction and the film's placing, and DFT relaxed the lowest that it found, with the ceramic's lower half held and the film's outer layers rigid. There is no dipole correction. Each material's crystal and surface energy, and an insulator's band edges, were calculated once beforehand, and aren't among this design's timed runs.", "check_against_measurements": {"summary": "No measurement of wetting was found for these crystals, so the values are unchecked. On insulating oxides and halides, the same method's changes were 0.73 J/m² off, against 0.84 for predicting none.", "properties": {}}, "known_limit": "The work to part is the strained film's, while the metal's surface energy is the unstrained one. The contact angle, the cap on the work of adhesion and any interface energy therefore mix the two, and may be biased where the strain changes the film's area by over 5%, as it does in this cell. The size of that bias wasn't calculated.", "warnings": ["The film is perfectly ordered, and none of its elements is let gather at a face. Its contact angle is only formal."], "work_of_adhesion_J_per_m2": 2.54, "work_to_part_J_per_m2": 2.54, "work_to_part_before_sides_relax_J_per_m2": 2.84, "work_to_part_by_PET_MAD_J_per_m2": 2.11, "given_back_as_sides_relax_J_per_m2": {"film": 0.18, "ceramic": 0.12}, "contact_angle_degrees": 37, "metal_surface_energy_J_per_m2": 1.41, "ceramic_surface_energy_mean_of_both_faces_J_per_m2": 1.91, "first_layer_above_highest_ceramic_atom_angstrom": 1.91, "first_layer_to_nearest_ceramic_atom": {"Au–Pd": {"least_angstrom": 2.61, "mean_angstrom": 2.75, "film_atoms": 8, "film_atoms_near_the_least": 7, "near_means_within_angstrom": 0.35}, "Au–Si": {"least_angstrom": 2.33, "mean_angstrom": 3.26, "film_atoms": 8, "film_atoms_near_the_least": 3, "near_means_within_angstrom": 0.35}, "Cu–Pd": {"least_angstrom": 2.49, "mean_angstrom": 2.63, "film_atoms": 8, "film_atoms_near_the_least": 8, "near_means_within_angstrom": 0.35}, "Cu–Si": {"least_angstrom": 2.4, "mean_angstrom": 3.01, "film_atoms": 8, "film_atoms_near_the_least": 4, "near_means_within_angstrom": 0.35}}, "in_the_top_angstrom_of_a_cell_of_the_bare_face": "1 Si and 3 Pd", "area_angstrom2": 108.4, "film_principal_strains": [0.0681, -0.0169], "angle_as_laid_between_film_shortest_in_plane_bond_and_face_shortest_repeat_degrees": 30.0, "k_mesh": [3, 3, 1], "crystals": ["Pd₂Si is indexed in P-62m, with a = 6.460 Å, c = 3.479 Å, as DFT relaxed it. It started from the Crystallography Open Database's entry 9017376, which PET-MAD relaxed first.", "CuAu is indexed in P4/mmm, with a = 2.845 Å, c = 3.533 Å, as DFT relaxed it. It started from the Crystallography Open Database's entry 9004223, which PET-MAD relaxed first."], "structure_relaxed_by_PET_MAD": {"cell_angstrom": [[0.0, -11.189, 0.0], [9.69, -5.595, 0.0], [0.0, 0.0, 28.554]], "elements": ["Pd", "Pd", "Pd", "Pd", "Pd", "Pd", "Pd", "Pd", "Pd", "Si", "Si", "Si", "Si", "Si", "Si", "Pd", "Pd", "Pd", "Pd", "Pd", "Pd", "Pd", "Pd", "Pd", "Si", "Si", "Si", "Pd", "Pd", "Pd", "Pd", "Pd", "Pd", "Pd", "Pd", "Pd", "Si", "Si", "Si", "Si", "Si", "Si", "Pd", "Pd", "Pd", "Pd", "Pd", "Pd", "Pd", "Pd", "Pd", "Si", "Si", "Si", "Pd", "Pd", "Pd", "Pd", "Pd", "Pd", "Pd", "Pd", "Pd", "Si", "Si", "Si", "Si", "Si", "Si", "Pd", "Pd", "Pd", "Pd", "Pd", "Pd", "Pd", "Pd", "Pd", "Si", "Si", "Si", "Cu", "Cu", "Cu", "Cu", "Cu", "Cu", "Cu", "Cu", "Au", "Au", "Au", "Au", "Au", "Au", "Au", "Au", "Cu", "Cu", "Cu", "Cu", "Cu", "Cu", "Cu", "Cu", "Au", "Au", "Au", "Au", "Au", "Au", "Au", "Au", "Cu", "Cu", "Cu", "Cu", "Cu", "Cu", "Cu", "Cu", "Au", "Au", "Au", "Au", "Au", "Au", "Au", "Au", "Cu", "Cu", "Cu", "Cu", "Cu", "Cu", "Cu", "Cu", "Au", "Au", "Au", "Au", "Au", "Au", "Au", "Au"], "positions_angstrom": [[4.684, -11.189, 5.5], [1.454, -5.594, 5.5], [7.914, -5.594, 5.5], [0.887, -9.653, 5.502], [7.347, -9.653, 5.502], [4.117, -4.058, 5.502], [4.117, -7.134, 5.5], [0.887, -1.539, 5.5], [7.347, -12.729, 5.5], [9.69, -13.056, 5.772], [6.46, -7.461, 5.772], [3.23, -1.866, 5.772], [3.228, -9.325, 5.774], [9.688, -9.325, 5.774], [6.458, -3.73, 5.774], [2.514, -11.192, 7.216], [8.974, -11.192, 7.216], [5.744, -5.597, 7.216], [1.972, -7.772, 7.216], [8.432, -7.772, 7.216], [5.202, -13.367, 7.216], [5.201, -9.013, 7.217], [1.971, -3.418, 7.217], [8.431, -14.608, 7.217], [6.459, -11.19, 7.144], [3.229, -5.596, 7.144], [9.689, -5.596, 7.144], [4.75, -11.19, 8.963], [1.52, -5.595, 8.963], [7.981, -5.595, 8.963], [0.855, -9.709, 8.963], [7.315, -9.709, 8.963], [4.085, -4.114, 8.963], [4.085, -7.076, 8.963], [0.855, -1.481, 8.963], [7.315, -12.67, 8.963], [0.0, -7.46, 8.963], [6.46, -7.46, 8.963], [3.23, -1.865, 8.963], [3.23, -9.325, 8.963], [0.0, -3.73, 8.963], [6.46, -3.73, 8.963], [2.517, -11.181, 10.731], [9.014, -11.162, 10.67], [5.83, -5.665, 10.771], [1.978, -7.878, 10.769], [8.414, -7.767, 10.73], [5.15, -13.379, 10.667], [5.163, -8.94, 10.728], [1.936, -3.357, 10.704], [8.441, -14.638, 10.746], [6.432, -11.144, 10.68], [3.248, -5.632, 10.698], [0.006, -0.014, 10.766], [4.725, -11.181, 12.412], [1.521, -5.592, 12.356], [8.034, -5.62, 12.621], [0.838, -9.775, 12.623], [7.323, -9.69, 12.409], [4.087, -4.115, 12.347], [4.067, -7.064, 12.533], [0.86, -1.505, 12.544], [7.296, -12.649, 12.312], [-0.017, -7.493, 12.491], [6.457, -7.42, 12.698], [3.252, -1.875, 12.596], [3.184, -9.308, 12.723], [9.692, -9.351, 12.618], [6.49, -3.736, 12.494], [2.647, -11.236, 14.25], [8.953, -11.321, 14.119], [5.664, -5.334, 14.18], [1.767, -7.586, 14.183], [8.381, -7.918, 14.244], [5.318, -13.408, 14.126], [5.221, -9.05, 14.171], [2.051, -3.505, 14.099], [8.321, -14.436, 14.156], [6.454, -11.172, 14.111], [3.224, -5.614, 14.323], [9.775, -5.769, 14.458], [1.658, -16.962, 16.199], [9.072, -18.409, 16.545], [6.594, -19.918, 16.38], [4.112, -15.552, 16.203], [1.619, -11.525, 16.523], [9.181, -24.14, 16.276], [6.555, -14.475, 16.277], [4.187, -21.304, 16.359], [4.134, -18.449, 16.18], [1.641, -14.156, 16.642], [8.945, -21.107, 16.46], [6.642, -17.217, 16.526], [4.014, -12.76, 16.446], [1.808, -20.016, 16.511], [8.984, -15.67, 16.476], [6.668, -22.855, 16.402], [2.682, -18.667, 18.596], [9.899, -20.139, 18.739], [7.469, -21.542, 18.635], [5.03, -17.306, 18.6], [2.701, -13.102, 18.733], [9.938, -25.658, 18.661], [7.467, -15.894, 18.666], [5.126, -22.889, 18.63], [2.68, -15.939, 18.573], [9.891, -17.234, 18.722], [7.496, -18.734, 18.674], [5.073, -14.499, 18.553], [2.694, -21.512, 18.663], [9.933, -22.891, 18.552], [7.523, -24.328, 18.591], [5.053, -20.052, 18.572], [1.135, -16.068, 20.838], [8.403, -17.467, 20.838], [5.98, -18.866, 20.838], [3.558, -14.67, 20.838], [1.135, -10.474, 20.838], [8.403, -23.062, 20.838], [5.98, -13.271, 20.838], [3.558, -20.264, 20.838], [3.558, -17.467, 20.838], [1.135, -13.271, 20.838], [8.403, -20.264, 20.838], [5.98, -16.068, 20.838], [3.558, -11.872, 20.838], [1.135, -18.866, 20.838], [8.403, -14.67, 20.838], [5.98, -21.663, 20.838], [2.088, -17.719, 23.054], [9.356, -19.118, 23.054], [6.933, -20.516, 23.054], [4.511, -16.32, 23.054], [2.088, -12.124, 23.054], [9.356, -24.713, 23.054], [6.933, -14.922, 23.054], [4.511, -21.915, 23.054], [2.088, -14.922, 23.054], [9.356, -16.32, 23.054], [6.933, -17.719, 23.054], [4.511, -13.523, 23.054], [2.088, -20.516, 23.054], [9.356, -21.915, 23.054], [6.933, -23.314, 23.054], [4.511, -19.118, 23.054]]}, "structure_relaxed_by_DFT": {"cell_angstrom": [[0.0, -11.189, 0.0], [9.69, -5.595, 0.0], [0.0, 0.0, 28.554]], "elements": ["Pd", "Pd", "Pd", "Pd", "Pd", "Pd", "Pd", "Pd", "Pd", "Si", "Si", "Si", "Si", "Si", "Si", "Pd", "Pd", "Pd", "Pd", "Pd", "Pd", "Pd", "Pd", "Pd", "Si", "Si", "Si", "Pd", "Pd", "Pd", "Pd", "Pd", "Pd", "Pd", "Pd", "Pd", "Si", "Si", "Si", "Si", "Si", "Si", "Pd", "Pd", "Pd", "Pd", "Pd", "Pd", "Pd", "Pd", "Pd", "Si", "Si", "Si", "Pd", "Pd", "Pd", "Pd", "Pd", "Pd", "Pd", "Pd", "Pd", "Si", "Si", "Si", "Si", "Si", "Si", "Pd", "Pd", "Pd", "Pd", "Pd", "Pd", "Pd", "Pd", "Pd", "Si", "Si", "Si", "Cu", "Cu", "Cu", "Cu", "Cu", "Cu", "Cu", "Cu", "Au", "Au", "Au", "Au", "Au", "Au", "Au", "Au", "Cu", "Cu", "Cu", "Cu", "Cu", "Cu", "Cu", "Cu", "Au", "Au", "Au", "Au", "Au", "Au", "Au", "Au", "Cu", "Cu", "Cu", "Cu", "Cu", "Cu", "Cu", "Cu", "Au", "Au", "Au", "Au", "Au", "Au", "Au", "Au", "Cu", "Cu", "Cu", "Cu", "Cu", "Cu", "Cu", "Cu", "Au", "Au", "Au", "Au", "Au", "Au", "Au", "Au"], "positions_angstrom": [[4.684, -11.189, 5.5], [1.454, -5.594, 5.5], [7.914, -5.594, 5.5], [0.887, -9.653, 5.502], [7.347, -9.653, 5.502], [4.117, -4.058, 5.502], [4.117, -7.134, 5.5], [0.887, -1.539, 5.5], [7.347, -12.729, 5.5], [9.69, -13.056, 5.772], [6.46, -7.461, 5.772], [3.23, -1.866, 5.772], [3.228, -9.325, 5.774], [9.688, -9.325, 5.774], [6.458, -3.73, 5.774], [2.514, -11.192, 7.216], [8.974, -11.192, 7.216], [5.744, -5.597, 7.216], [1.972, -7.772, 7.216], [8.432, -7.772, 7.216], [5.202, -13.367, 7.216], [5.201, -9.013, 7.217], [1.971, -3.418, 7.217], [8.431, -14.608, 7.217], [6.459, -11.19, 7.144], [3.229, -5.596, 7.144], [9.689, -5.596, 7.144], [4.75, -11.19, 8.963], [1.52, -5.595, 8.963], [7.981, -5.595, 8.963], [0.855, -9.709, 8.963], [7.315, -9.709, 8.963], [4.085, -4.114, 8.963], [4.085, -7.076, 8.963], [0.855, -1.481, 8.963], [7.315, -12.67, 8.963], [0.0, -7.46, 8.963], [6.46, -7.46, 8.963], [3.23, -1.865, 8.963], [3.23, -9.325, 8.963], [0.0, -3.73, 8.963], [6.46, -3.73, 8.963], [2.517, -11.182, 10.712], [9.012, -11.175, 10.654], [5.813, -5.65, 10.739], [1.979, -7.858, 10.743], [8.418, -7.774, 10.71], [5.167, -13.386, 10.649], [5.167, -8.955, 10.702], [1.934, -3.36, 10.697], [8.44, -14.626, 10.733], [6.446, -11.167, 10.66], [3.239, -5.614, 10.693], [-0.001, -0.008, 10.744], [4.738, -11.194, 12.376], [1.509, -5.585, 12.351], [8.022, -5.621, 12.575], [0.842, -9.767, 12.572], [7.322, -9.705, 12.373], [4.086, -4.098, 12.337], [4.072, -7.055, 12.491], [0.847, -1.48, 12.516], [7.302, -12.654, 12.311], [-0.013, -7.485, 12.451], [6.458, -7.435, 12.58], [3.234, -1.862, 12.523], [3.2, -9.315, 12.574], [9.688, -9.332, 12.537], [6.482, -3.733, 12.451], [2.65, -11.199, 14.186], [8.949, -11.322, 14.094], [5.671, -5.34, 14.132], [1.793, -7.607, 14.124], [8.36, -7.911, 14.182], [5.322, -13.406, 14.098], [5.208, -9.04, 14.116], [2.038, -3.481, 14.042], [8.342, -14.468, 14.105], [6.441, -11.151, 14.087], [3.22, -5.601, 14.277], [9.759, -5.739, 14.418], [1.618, -16.928, 16.089], [9.074, -18.384, 16.454], [6.59, -19.92, 16.298], [4.091, -15.508, 16.106], [1.603, -11.511, 16.437], [9.208, -24.151, 16.198], [6.549, -14.512, 16.192], [4.19, -21.303, 16.282], [4.125, -18.431, 16.113], [1.632, -14.146, 16.569], [8.926, -21.078, 16.394], [6.64, -17.226, 16.461], [3.994, -12.734, 16.373], [1.815, -20.005, 16.451], [8.978, -15.655, 16.44], [6.687, -22.894, 16.342], [2.709, -18.681, 18.505], [9.915, -20.177, 18.651], [7.486, -21.587, 18.549], [5.038, -17.336, 18.509], [2.729, -13.134, 18.642], [9.96, -25.69, 18.584], [7.487, -15.928, 18.586], [5.155, -22.93, 18.543], [2.685, -15.945, 18.461], [9.906, -17.26, 18.626], [7.518, -18.766, 18.561], [5.088, -14.522, 18.44], [2.71, -21.544, 18.551], [9.943, -22.913, 18.442], [7.544, -24.366, 18.493], [5.066, -20.074, 18.472], [1.136, -16.064, 20.703], [8.404, -17.463, 20.703], [5.981, -18.862, 20.703], [3.558, -14.666, 20.703], [1.136, -10.47, 20.703], [8.404, -23.058, 20.703], [5.981, -13.267, 20.703], [3.558, -20.26, 20.703], [3.558, -17.463, 20.703], [1.136, -13.267, 20.703], [8.404, -20.26, 20.703], [5.981, -16.064, 20.703], [3.558, -11.868, 20.703], [1.136, -18.862, 20.703], [8.404, -14.666, 20.703], [5.981, -21.659, 20.703], [2.089, -17.715, 22.919], [9.357, -19.114, 22.919], [6.934, -20.512, 22.919], [4.512, -16.317, 22.919], [2.089, -12.12, 22.919], [9.357, -24.709, 22.919], [6.934, -14.918, 22.919], [4.512, -21.911, 22.919], [2.089, -14.918, 22.919], [9.357, -16.317, 22.919], [6.934, -17.715, 22.919], [4.512, -13.519, 22.919], [2.089, -20.512, 22.919], [9.357, -21.911, 22.919], [6.934, -23.31, 22.919], [4.512, -19.114, 22.919]]}, "notes_on_the_results": {"warnings": ["The ceramic's top, from which the height is taken, is at its highest Si, and 0.25 Å above the bare face's. Of the atoms in its outer 1 Å, 2 of 3 Si have risen by 0.11 to 0.25 Å and 2 of 9 Pd have risen by 0.12 Å. The rest have kept their heights within 0.1 Å."]}, "run_times": ["search of a film's placings with PET-MAD (145 atoms): 60 s on 16 vCPUs (Intel Xeon).", "r²SCAN+rVV10 relaxation of a slab, 5 runs (64 to 145 atoms): 106 to 1,071 s each on 16 vCPUs (AMD EPYC, Intel Xeon)."]}